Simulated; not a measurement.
{"material": "SrZr₀.₅Ti₀.₅O₃/SrHfO₃ on SrZr₀.₅Ti₀.₅O₃(001)", "family": "junctions of perovskite oxides", "design": {"substrate": "SrZr0.5Ti0.5O3", "face": "001", "first": "SrZr0.5Ti0.5O3", "second": "SrHfO3"}, "junction": "SrZr₀.₅Ti₀.₅O₃/SrHfO₃ on SrZr₀.₅Ti₀.₅O₃(001)", "structure": "perovskite", "substrate": "SrZr₀.₅Ti₀.₅O₃", "face": "(001)", "method": {"program": "dft", "version": "0.2.0 for most permittivities and relaxations of superlattices", "settings": "PAW at 520 eV. Each layer is relaxed in r²SCAN as a strained bulk crystal. Its band edges are those of a dielectric-dependent hybrid, which is PBE0 with its share of exact exchange set once to the inverse of the layer's electronic permittivity in r²SCAN. r²SCAN adds the shifts from a finer k-mesh and from spin–orbit coupling. The potentials at the atoms of an r²SCAN superlattice line up the two layers, whose middles are held while the interfaces relax, and the barriers are the mean of its two interfaces'."}, "check_against_measurements": {"summary": "The barrier for holes was compared with five measured junctions (Schafranek et al., 2011; Treske et al., 2015; Baniecki et al., 2017; Kim et al., 2019; Hoffmann et al., 2026), which are too few for a verdict. Two of the five are photoemission values that their authors think 0.3 and 0.4 eV too small, and two more junctions were left out since laboratories disagree. Its mean error was 0.58 eV in a value, more than the measured values' mean size of 0.34 eV, and 0.43 eV in a change between two junctions, which beats predicting no change (0.73 eV) only through one of the five. Two barriers calculated as 1.1 eV were measured as 0.16 and 0.30 eV, and one calculated as −0.54 eV as 0.15 eV. HSE06, which hadn't been chosen beforehand, did better on the same five, with 0.37 eV in a value and 0.16 eV in a change. The barrier for electrons did worse than predicting no change, with a mean error of 1.2 eV on six junctions, whose values were derived from valence offsets and gaps, or from tunnelling fits that their authors call underestimates (Kim et al., 2017 and 2019; Cho et al., 2021). Alloys and the gaps are unchecked.", "properties": {"barrier for holes": {"bar": "missed, with too few cases, an error in a change of 0.43 eV, against a bar of 0.35 and 0.73 for predicting no change, and an error in a value of 0.58 eV, against a bar of 0.17", "least_change_taken_as_resolved": "0.75 eV"}}, "failed": {"barrier for electrons": "an error in a change of 0.83 eV, against a bar of 0.13 and 0.27 for predicting no change"}}, "warnings": "An alloy is one small ordered cell, the interfaces are undoped, and the atoms don't vibrate. Whether a layer could be grown, or would relax its strain, separate or take another structure, is untested. Each bulk layer keeps a centre of inversion, so a ferroelectric is calculated unpolarised. The superlattice's free planes can polarise. In five junctions with a titanate, barring their moves in the plane changed the r²SCAN line-up by up to 0.05 eV. Relaxed in the DFT code's r²SCAN, eleven alloys' lattice constants lay from 0.1% below to 0.8% above the interpolated ones, so an alloy's strains can be out by that much. Two B cations in equal amounts are in rock-salt order, whose gap may be far from a random alloy's. The layers share an AO plane at one interface and a BO₂ plane at the other, and the barriers are the mean of the two. Those planes leave no charge even where the cations' valences differ, so any electron gas is left out.", "definitions": "The barrier for electrons is the second layer's conduction edge less the first's, and that for holes is the first's valence edge less the second's. Of the four methods, the last is the result, and the only one that the check against measurements speaks of. The substrate only sets the lattice in the plane. Strain is positive under tension, against a lattice that in an alloy is interpolated linearly between calculated ones.", "barriers_from_the_first_layer_into_the_second_eV": {"r²SCAN": {"electrons": 1.452, "holes": 0.089}, "HSE06": {"electrons": 1.372, "holes": 0.134}, "dielectric-dependent hybrid": {"electrons": 1.511, "holes": 0.337}, "that hybrid with spin–orbit coupling": {"electrons": 1.442, "holes": 0.287}}, "calculated_alignment": "straddling (type I)", "layers": [{"material": "SrZr₀.₅Ti₀.₅O₃", "is_an_ordered_model_of_an_alloy": true, "strains_along_the_cell_vectors_in_the_plane_percent": [0.0, 0.0], "principal_strains_in_the_plane_percent": [-0.0, -0.0], "strain_along_the_growth_percent": 0.02, "mean_bonds_A": {"Zr–O": 2.086, "Ti–O": 1.967}, "mean_B_O_B_angles_degrees": {"in the plane": 163.5, "across the plane": 162.3}, "electronic_permittivity_r2scan": 4.84, "share_of_exact_exchange": 0.207, "orbitals_of_the_edges_r2scan": {"valence": {"O 2p": 0.992}, "conduction": {"O 2p": 0.026, "Zr 4d": 0.277, "Ti 3d": 0.695}}, "gap_eV": {"r²SCAN": 3.151, "HSE06": 4.26, "dielectric-dependent hybrid": 4.608, "that hybrid with spin–orbit coupling": 4.598}, "structure_before_relaxing_A": {"symbols": ["O", "O", "O", "O", "O", "O", "O", "O", "O", "O", "O", "O", "Zr", "Ti", "Ti", "Zr", "Sr", "Sr", "Sr", "Sr"], "cell": [[5.668, 0.0, 0.0], [0.0, 5.668, 0.0], [0.0, 0.0, 8.016]], "positions": [[1.2753, 1.5587, -0.200394], [4.1093, 1.2753, 0.200394], [1.5587, 4.3927, -0.200394], [4.3927, 4.1093, 0.200394], [0.283408, 0.0, 2.004], [2.550592, 2.834, 2.004], [1.2753, 1.5587, 4.208394], [4.1093, 1.2753, 3.807606], [1.5587, 4.3927, 4.208394], [4.3927, 4.1093, 3.807606], [-0.283408, 0.0, 6.012], [3.117408, 2.834, 6.012], [0.0, 0.0, 0.0], [2.834, 2.834, 0.0], [0.0, 0.0, 4.008], [2.834, 2.834, 4.008], [2.834, 0.0, 2.004], [0.0, 2.834, 2.004], [2.834, 0.0, 6.012], [0.0, 2.834, 6.012]]}, "structure_after_relaxing_A": {"symbols": ["O", "O", "O", "O", "O", "O", "O", "O", "O", "O", "O", "O", "Zr", "Ti", "Ti", "Zr", "Sr", "Sr", "Sr", "Sr"], "cell": [[5.668, 0.0, 0.0], [0.0, 5.668, 0.0], [-0.014312, 0.0, 8.017658]], "positions": [[1.32167, 1.584506, 7.789135], [4.079656, 1.329941, 0.228865], [1.574032, 4.338059, 7.788793], [4.332018, 4.083494, 0.228523], [0.305485, 0.039366, 2.064684], [2.521359, 2.873366, 1.944144], [1.2385, 1.504059, 4.237694], [4.162826, 1.249494, 3.780306], [1.490862, 4.418506, 4.237351], [4.415188, 4.163941, 3.779964], [5.348203, -0.039366, 5.952973], [3.132329, 2.794634, 6.073513], [-0.0, 0.0, -0.0], [2.834, 2.834, -0.0], [-0.007156, 0.0, 4.008829], [2.826844, 2.834, 4.008829], [2.85059, -0.089559, 2.001351], [-0.023746, 2.744441, 2.007478], [2.803098, 0.089559, 6.016307], [0.009434, 2.923559, 6.01018]]}}, {"material": "SrHfO₃", "is_an_ordered_model_of_an_alloy": false, "strains_along_the_cell_vectors_in_the_plane_percent": [-1.94, -1.94], "principal_strains_in_the_plane_percent": [-1.94, -1.94], "strain_along_the_growth_percent": 2.06, "mean_bonds_A": {"Hf–O": 2.068}, "mean_B_O_B_angles_degrees": {"in the plane": 153.7, "across the plane": 172.9}, "electronic_permittivity_r2scan": 4.1, "share_of_exact_exchange": 0.244, "orbitals_of_the_edges_r2scan": {"valence": {"O 2p": 0.98, "Hf 5p": 0.009, "Hf 4f": 0.01}, "conduction": {"O 2p": 0.031, "Hf 5d": 0.957, "Sr 5s": 0.008}}, "gap_eV": {"r²SCAN": 4.691, "HSE06": 5.766, "dielectric-dependent hybrid": 6.456, "that hybrid with spin–orbit coupling": 6.327}, "structure_before_relaxing_A": {"symbols": ["O", "O", "O", "O", "O", "O", "O", "O", "O", "O", "O", "O", "Hf", "Hf", "Hf", "Hf", "Sr", "Sr", "Sr", "Sr"], "cell": [[5.668, 0.0, 0.0], [0.0, 5.668, 0.0], [0.0, 0.0, 8.270532]], "positions": [[1.2753, 1.5587, -0.206767], [4.1093, 1.2753, 0.206767], [1.5587, 4.3927, -0.206767], [4.3927, 4.1093, 0.206767], [0.283395, 0.0, 2.067633], [2.550605, 2.834, 2.067633], [1.5587, 1.2753, 4.342033], [4.3927, 1.5587, 3.928499], [1.2753, 4.1093, 4.342033], [4.1093, 4.3927, 3.928499], [-0.283395, 0.0, 6.202899], [3.117395, 2.834, 6.202899], [0.0, 0.0, 0.0], [2.834, 2.834, 0.0], [0.0, 0.0, 4.135266], [2.834, 2.834, 4.135266], [2.834, 0.0, 2.067633], [0.0, 2.834, 2.067633], [2.834, 0.0, 6.202899], [0.0, 2.834, 6.202899]]}, "structure_after_relaxing_A": {"symbols": ["O", "O", "O", "O", "O", "O", "O", "O", "O", "O", "O", "O", "Hf", "Hf", "Hf", "Hf", "Sr", "Sr", "Sr", "Sr"], "cell": [[5.668, 0.0, 0.0], [0.0, 5.668, 0.0], [0.0, -0.020778, 8.342109]], "positions": [[1.091571, 1.72169, 8.26096], [3.925571, 1.091532, 0.081149], [1.742429, 4.55569, 8.26096], [4.576429, 3.925532, 0.081149], [0.130038, -0.005195, 2.085527], [2.703962, 2.828805, 2.085527], [1.742429, 1.081143, 4.252203], [4.576429, 1.732079, 4.089906], [1.091571, 3.915143, 4.252203], [3.925571, 4.566079, 4.089906], [5.537962, -0.015584, 6.256581], [2.964038, 2.818416, 6.256581], [0.0, -0.0, 0.0], [2.834, 2.834, -0.0], [0.0, -0.010389, 4.171054], [2.834, 2.823611, 4.171054], [2.808426, -0.005195, 2.085527], [0.025574, 2.828805, 2.085527], [2.859574, -0.015584, 6.256581], [-0.025574, 2.818416, 6.256581]]}}], "superlattice": {"thicknesses_A": {"SrHfO₃": 22.9, "SrZr₀.₅Ti₀.₅O₃": 26.1}, "atoms_held": [1, 3, 6, 8, 11, 14, 17, 20, 23, 26, 29, 31, 34, 36, 39, 42, 45, 48, 51, 53, 56, 59, 63, 66, 70, 73, 76, 79, 82, 85, 89, 92, 95, 98, 102, 105, 108, 111, 115, 118], "structure_before_relaxing_A": {"symbols": ["O", "O", "O", "O", "O", "O", "O", "O", "O", "O", "O", "O", "O", "O", "O", "O", "O", "O", "O", "O", "O", "O", "O", "O", "O", "O", "O", "O", "O", "O", "O", "O", "O", "Hf", "Hf", "Hf", "Hf", "Hf", "Hf", "Hf", "Hf", "Hf", "Hf", "Hf", "Sr", "Sr", "Sr", "Sr", "Sr", "Sr", "Sr", "Sr", "Sr", "Sr", "Sr", "O", "O", "O", "O", "O", "O", "O", "O", "O", "O", "O", "O", "O", "O", "O", "O", "O", "O", "O", "O", "O", "O", "O", "O", "O", "O", "O", "O", "O", "O", "O", "O", "O", "O", "O", "O", "O", "O", "O", "Zr", "Zr", "Zr", "Ti", "Ti", "Ti", "Ti", "Ti", "Ti", "Ti", "Zr", "Zr", "Zr", "Sr", "Sr", "Sr", "Sr", "Sr", "Sr", "Sr", "Sr", "Sr", "Sr", "Sr", "Sr", "Sr"], "cell": [[5.668, 0.0, 0.0], [0.0, 5.668, 0.0], [-0.046514, -0.05714, 48.998188]], "positions": [[1.045057, 1.685329, 48.91704], [1.091571, 1.72169, 8.26096], [1.091571, 1.700912, 16.603069], [3.925571, 1.070754, 8.423258], [3.925571, 1.049976, 16.765367], [1.695915, 4.519329, 48.91704], [1.742429, 4.55569, 8.26096], [1.742429, 4.534912, 16.603069], [4.576429, 3.904754, 8.423258], [4.576429, 3.883976, 16.765367], [0.130038, 5.662805, 2.085527], [0.130038, 5.642027, 10.427636], [0.130038, 5.621249, 18.769745], [2.703962, 2.828805, 2.085527], [2.703962, 2.808027, 10.427636], [2.703962, 2.787249, 18.769745], [1.742429, 1.081143, 4.252203], [1.742429, 1.060365, 12.594312], [1.742429, 1.039587, 20.936421], [4.576429, 1.732079, 4.089906], [4.576429, 1.711301, 12.432015], [4.576429, 1.690523, 20.774124], [1.091571, 3.915143, 4.252203], [1.091571, 3.894365, 12.594312], [1.091571, 3.873587, 20.936421], [3.925571, 4.566079, 4.089906], [3.925571, 4.545301, 12.432015], [3.925571, 4.524523, 20.774124], [5.537962, 5.652416, 6.256581], [5.537962, 5.631638, 14.59869], [2.964038, 2.818416, 6.256581], [2.964038, 2.797638, 14.59869], [2.964038, 2.77686, 22.940799], [0.0, 0.0, 0.0], [0.0, 5.647222, 8.342109], [0.0, 5.626444, 16.684218], [2.834, 2.813222, 8.342109], [2.834, 2.792444, 16.684218], [0.0, 5.657611, 4.171054], [0.0, 5.636833, 12.513163], [0.0, 5.616055, 20.855272], [2.834, 2.823611, 4.171054], [2.834, 2.802833, 12.513163], [2.834, 2.782055, 20.855272], [2.808426, 5.662805, 2.085527], [2.808426, 5.642027, 10.427636], [2.808426, 5.621249, 18.769745], [0.025574, 2.828805, 2.085527], [0.025574, 2.808027, 10.427636], [0.025574, 2.787249, 18.769745], [2.859574, 5.652416, 6.256581], [2.859574, 5.631638, 14.59869], [5.642426, 2.818416, 6.256581], [5.642426, 2.797638, 14.59869], [5.642426, 2.77686, 22.940799], [1.332404, 1.527366, 24.716691], [1.318092, 1.527366, 32.734349], [1.30378, 1.527366, 40.752007], [4.076078, 1.272802, 25.174079], [4.061766, 1.272802, 33.191737], [4.047454, 1.272802, 41.209395], [4.079656, 1.329941, 0.228865], [1.584766, 4.28092, 24.716349], [1.570454, 4.28092, 32.734007], [1.556142, 4.28092, 40.751665], [4.32844, 4.026354, 25.173737], [4.314128, 4.026354, 33.191395], [4.299816, 4.026354, 41.209053], [4.332018, 4.083494, 0.228523], [0.301907, -0.017773, 27.009898], [0.287595, -0.017773, 35.027556], [0.273283, -0.017773, 43.045214], [2.517781, 2.816226, 26.889358], [2.503469, 2.816226, 34.907016], [2.489157, 2.816226, 42.924674], [1.234922, 1.446919, 29.182908], [1.22061, 1.44692, 37.200566], [1.206298, 1.44692, 45.218224], [4.159248, 1.192354, 28.72552], [4.144936, 1.192355, 36.743178], [4.130624, 1.192355, 44.760836], [1.487284, 4.361366, 29.182565], [1.472972, 4.361366, 37.200223], [1.45866, 4.361366, 45.217881], [4.41161, 4.106802, 28.725178], [4.397298, 4.106802, 36.742836], [4.382986, 4.106802, 44.760494], [5.358937, 5.571495, 22.880529], [5.344625, 5.571495, 30.898187], [5.330313, 5.571495, 38.915845], [5.316001, 5.571495, 46.933503], [3.128751, 2.737494, 31.018727], [3.114439, 2.737494, 39.036385], [3.100127, 2.737494, 47.054043], [-0.003578, 5.61086, 24.945214], [-0.01789, 5.61086, 32.962872], [-0.032202, 5.61086, 40.98053], [2.830422, 2.77686, 24.945214], [2.81611, 2.77686, 32.962872], [2.801798, 2.77686, 40.98053], [2.834, 2.834, 0.0], [-0.010734, 5.610861, 28.954043], [-0.025046, 5.61086, 36.971701], [-0.039358, 5.610861, 44.989359], [2.823266, 2.77686, 28.954043], [2.808954, 2.77686, 36.971701], [2.794642, 2.77686, 44.989359], [2.847012, 5.521302, 26.946565], [2.8327, 5.521302, 34.964223], [2.818388, 5.521302, 42.981881], [5.640676, 2.687302, 26.952692], [5.626364, 2.687302, 34.97035], [5.612052, 2.687302, 42.988008], [2.813832, 0.03242, 22.943863], [2.79952, 0.03242, 30.961521], [2.785208, 0.03242, 38.979179], [2.770896, 0.03242, 46.996837], [0.005856, 2.86642, 30.955394], [-0.008456, 2.866419, 38.973052], [-0.022768, 2.866419, 46.99071]]}, "structure_after_relaxing_A": {"symbols": ["O", "O", "O", "O", "O", "O", "O", "O", "O", "O", "O", "O", "O", "O", "O", "O", "O", "O", "O", "O", "O", "O", "O", "O", "O", "O", "O", "O", "O", "O", "O", "O", "O", "Hf", "Hf", "Hf", "Hf", "Hf", "Hf", "Hf", "Hf", "Hf", "Hf", "Hf", "Sr", "Sr", "Sr", "Sr", "Sr", "Sr", "Sr", "Sr", "Sr", "Sr", "Sr", "O", "O", "O", "O", "O", "O", "O", "O", "O", "O", "O", "O", "O", "O", "O", "O", "O", "O", "O", "O", "O", "O", "O", "O", "O", "O", "O", "O", "O", "O", "O", "O", "O", "O", "O", "O", "O", "O", "O", "Zr", "Zr", "Zr", "Ti", "Ti", "Ti", "Ti", "Ti", "Ti", "Ti", "Zr", "Zr", "Zr", "Sr", "Sr", "Sr", "Sr", "Sr", "Sr", "Sr", "Sr", "Sr", "Sr", "Sr", "Sr", "Sr"], "cell": [[5.668, 0.0, 0.0], [0.0, 5.668, 0.0], [-0.046514, -0.05714, 48.998188]], "positions": [[1.268581, 1.537745, 48.880175], [1.091571, 1.72169, 8.26096], [1.09086, 1.703375, 16.592793], [3.925571, 1.070754, 8.423258], [3.930891, 1.058625, 16.775118], [1.541607, 4.293137, 48.880746], [1.742429, 4.55569, 8.26096], [1.742148, 4.537388, 16.590608], [4.576429, 3.904754, 8.423258], [4.569826, 3.891937, 16.77294], [0.214909, 5.647894, 2.090003], [0.130038, 5.642027, 10.427636], [0.164138, 5.61168, 18.760987], [2.626897, 2.828878, 2.040901], [2.703962, 2.808027, 10.427636], [2.665296, 2.783684, 18.773961], [1.745677, 1.078598, 4.267114], [1.742429, 1.060365, 12.594312], [1.726557, 1.055189, 20.975924], [4.565305, 1.720229, 4.028564], [4.576429, 1.711301, 12.432015], [4.571344, 1.693609, 20.720003], [1.087934, 3.908498, 4.269451], [1.091571, 3.894365, 12.594312], [1.102903, 3.890366, 20.985861], [3.93406, 4.555695, 4.035867], [3.925571, 4.545301, 12.432015], [3.923712, 4.523333, 20.725942], [5.519537, 5.661402, 6.250329], [5.537962, 5.631638, 14.59869], [2.98223, 2.825086, 6.240835], [2.964038, 2.797638, 14.59869], [3.051902, 2.772135, 22.955965], [-0.007322, 0.025017, 0.036347], [0.0, 5.647222, 8.342109], [0.001585, 5.630004, 16.679563], [2.834, 2.813222, 8.342109], [2.830515, 2.796456, 16.687603], [0.00729, 5.65545, 4.164436], [-0.0, 5.636833, 12.513163], [-0.009319, 5.619664, 20.8348], [2.8265, 2.822621, 4.143436], [2.834, 2.802833, 12.513163], [2.838254, 2.785113, 20.863841], [2.818076, 5.677078, 2.044853], [2.808426, 5.642027, 10.427636], [2.801929, 5.634224, 18.766043], [0.018682, 2.845318, 2.042778], [0.025574, 2.808027, 10.427636], [0.030256, 2.8011, 18.765517], [2.863423, 5.643341, 6.24747], [2.859574, 5.631638, 14.59869], [5.63632, 2.807391, 6.246926], [5.642426, 2.797638, 14.59869], [5.644734, 2.7598, 22.949014], [1.309652, 1.542976, 24.759738], [1.318092, 1.527366, 32.734349], [1.296578, 1.533256, 40.767042], [4.053702, 1.242683, 25.122459], [4.061766, 1.272802, 33.191737], [4.038471, 1.263694, 41.215717], [4.071772, 1.31723, 0.220281], [1.613576, 4.297216, 24.757803], [1.570454, 4.28092, 32.734007], [1.562468, 4.286592, 40.767469], [4.357918, 3.987494, 25.119449], [4.314128, 4.026354, 33.191395], [4.3078, 4.017077, 41.216138], [4.343472, 4.082759, 0.221996], [0.280543, -0.020716, 27.015571], [0.287595, -0.017773, 35.027556], [0.25464, -0.015426, 43.065873], [2.548702, 2.809327, 26.883747], [2.503469, 2.816226, 34.907016], [2.503116, 2.818482, 42.946802], [1.224171, 1.451482, 29.175227], [1.22061, 1.44692, 37.200566], [1.178917, 1.473849, 45.231694], [4.14527, 1.170261, 28.734436], [4.144936, 1.192355, 36.743178], [4.107064, 1.17318, 44.815815], [1.498851, 4.36524, 29.173447], [1.472972, 4.361366, 37.200223], [1.481442, 4.390092, 45.229625], [4.426198, 4.086198, 28.733355], [4.397298, 4.106802, 36.742836], [4.402147, 4.089206, 44.812244], [5.430021, 5.632089, 22.897951], [5.348001, 5.56661, 30.899162], [5.330313, 5.571495, 38.915845], [5.356445, 5.569256, 46.979505], [3.126537, 2.734458, 31.018276], [3.114439, 2.737494, 39.036385], [3.050553, 2.744225, 47.099699], [0.004455, 5.577019, 24.955775], [-0.01789, 5.61086, 32.962872], [-0.033223, 5.609926, 40.989701], [2.814776, 2.743075, 24.923405], [2.81611, 2.77686, 32.962872], [2.803771, 2.775537, 40.993158], [2.848515, 2.860457, 0.068854], [-0.014281, 5.604627, 28.96022], [-0.025046, 5.61086, 36.971701], [-0.033214, 5.606393, 45.018268], [2.825771, 2.770255, 28.950833], [2.808954, 2.77686, 36.971701], [2.79191, 2.77294, 45.024497], [2.84432, 5.504171, 26.941074], [2.8327, 5.521302, 34.964223], [2.817816, 5.514608, 43.006454], [5.645767, 2.669902, 26.948799], [5.626364, 2.687302, 34.97035], [5.612595, 2.681523, 43.012646], [2.849872, -0.066013, 22.947433], [2.799419, 0.031425, 30.960439], [2.785208, 0.03242, 38.979179], [2.776863, 0.034051, 47.049623], [0.00642, 2.866473, 30.954687], [-0.008456, 2.866419, 38.973052], [-0.029277, 2.867635, 47.042161]]}}, "run_times": ["r²SCAN relaxation of a strained layer in the DFT code, 4 runs (20 atoms): 30 to 114 s each on 16 vCPUs (AMD EPYC, Intel Xeon).", "r²SCAN bands and permittivity of a strained layer in the DFT code, 2 runs (20 atoms): 75 to 139 s each on 16 vCPUs (AMD EPYC, Intel Xeon).", "r²SCAN, HSE06, dielectric-dependent hybrid and spin–orbit levels of a strained layer in the DFT code, 2 runs (20 atoms): 119 to 163 s each on 16 vCPUs (AMD EPYC).", "r²SCAN relaxation of the superlattice (120 atoms): 488 s on 16 vCPUs (Intel Xeon)."]}